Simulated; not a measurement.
{"formula": "C9H16O", "space_group": "P3_1", "property": "refractive index and optical absorption", "method": {"name": "r²SCAN+rVV10 by independent particles, moved to HSE06's gap, without excitons, local fields, phonons or spin–orbit coupling", "program": "dft", "known_error": "In our tests on three crystals of molecules or rare-gas atoms the refractive index was 6 to 9% too high, partly because their relaxed cells are denser than the measured ones."}, "notes": ["The onsets rest on HSE06's gap, which is too narrow in such crystals, and leave out excitons, which lower a real edge and so take back much of that error, or reverse it. In our two tests, that gap lay 0.3 and 0.4 eV above the measured edge of absorption.", "The remaining notes are on the crystal's structure and ground state.", "In a crystal of molecules, the gap in r²SCAN+rVV10 was typically 35 to 45% narrower than by G₀W₀ in our tests."], "values": {"refractive_index_at_long_wavelengths": 1.61, "electronic_permittivity": 2.58, "refractive_index_at_589_nm": 1.62, "refractive_index_at_589_nm_by_polarisation": {"across c": 1.62, "along c": 1.61}, "birefringence_at_long_wavelengths": 0.01, "birefringence_at_589_nm": 0.011, "abbe_number": 69, "onset_of_direct_absorption_at_1_per_μm_eV": 7.17, "onset_above_band_gap_eV": 0.02, "onset_of_direct_absorption_at_10_per_μm_eV": 8.18, "direct_absorption_at_589_nm_per_μm": 0, "efficiency_of_an_ideal_solar_cell_0.5_μm_thick_by_direct_absorption_percent": 0.0}, "structure": {"cell": {"a": 10.27, "c": 6.343}, "sites": [["C", "3a", 0.0214, 0.4621, -0.0135], ["C", "3a", 0.1204, 0.4801, 0.4175], ["C", "3a", 0.1222, 0.36, 0.2725], ["C", "3a", 0.1384, 0.4149, 0.0457], ["C", "3a", 0.2309, 0.0594, 0.2072], ["C", "3a", 0.2881, 0.1508, 0.8411], ["C", "3a", 0.2984, 0.0456, 0], ["C", "3a", 0.4509, 0.0506, 0.04], ["C", "3a", 0.529, 0.4591, 0.5067], ["H", "3a", 0.0223, 0.2439, 0.658], ["H", "3a", 0.0765, 0.5697, 0.9039], ["H", "3a", 0.1287, 0.3272, 0.9381], ["H", "3a", 0.118, 0.0422, 0.181], ["H", "3a", 0.1199, 0.7988, 0.9752], ["H", "3a", 0.1472, 0.4722, 0.5815], ["H", "3a", 0.187, 0.597, 0.3654], ["H", "3a", 0.1702, 0.1196, 0.8186], ["H", "3a", 0.2523, 0.5101, 0.0252], ["H", "3a", 0.3007, 0.1717, 0.2741], ["H", "3a", 0.3346, 0.1503, 0.6874], ["H", "3a", 0.3475, 0.2665, 0.9002], ["H", "3a", 0.4102, 0.3806, 0.5436], ["H", "3a", 0.4413, 0.0594, 0.541], ["H", "3a", 0.5234, 0.1259, 0.1643], ["H", "3a", 0.6018, 0.3164, 0.5649], ["O", "3a", 0.5965, 0.3726, 0.4426]], "relaxed_in": "r²SCAN+rVV10", "starting_structure": "a measured one from the Crystallography Open Database"}, "ground_state": {"method": "r²SCAN+rVV10", "program": "dft", "energy_above_hull_meV_per_atom": 115, "magnetic_order": "none"}, "notes_on_the_results": {"notes": ["Every transition is moved up by 1.16 eV, which makes the least direct gap 7.17 eV, as in HSE06. The band gap in HSE06 is 7.15 eV, and without phonons nothing is absorbed between the two.", "The transition across r²SCAN+rVV10's least direct gap, at M, is weak: its Kane energy 2|p|²/m is 0.17 eV, as a mean over polarisations (0.25 across c and 0.01 along c). The first transition at that point whose mean Kane energy is 1 eV or more lies 1.17 eV higher.", "Some polarisation reaches 1 per μm at 7.17 eV, and at 7.66 eV all of them do, a spread of 0.49 eV. By axis, it is first reached at 7.17 eV across c and 7.66 eV along c. In between, the strongest absorption falls back to 1.8 per μm, at 7.28 eV.", "Up to 14 eV, the mean ε₂, smoothed by 0.1 eV, has a peak of 3.9 at 13.2 eV.", "The remaining notes are on the crystal's structure and ground state.", "Its volume ends 8% smaller than in the measured structure from which it began. The calculation leaves out thermal and zero-point expansion."]}, "run_times": {"this_property": ["HSE06 single point with band energies (78 atoms, 9 k-points, bands at 4 k-points): 50 s on 16 vCPUs (AMD EPYC).", "r²SCAN+rVV10 single point with independent-particle optics (78 atoms, 36 k-points, 256 bands, k·p interpolation between the k-points): 55 s on 16 vCPUs (AMD EPYC).", "r²SCAN+rVV10 single point with independent-particle optics (78 atoms, 36 k-points, 1 k-point for the optics, 122 empty bands): 42 s on 16 vCPUs (AMD EPYC).", "Together these used 39 vCPU-minutes."]}}